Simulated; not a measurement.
{"series": "Ru(CH3C(O)CHC(CH2)O)(acac)(CO)2* (acac is acetylacetonate, C5H7O2), on the clean faces of conductors", "what_changes": "the face", "about": "These values are gathered from the members' own records, and the series may have further members that aren't given here. A pair of members is compared in the methods that have both. The methods disagree on it if two put it in opposite orders, each by more than any stated margin, and it's otherwise too close to tell if one is within that margin. Signs are counted likewise. A percentage is null where the mean size is within the margin. Agreement between methods doesn't show that they're right.", "quantities": [{"quantity": "the energy of Ru(solid) + 12 CH4(g) + 6 H2O(g) → Ru(CH3C(O)CHC(CH2)O)(acac)(CO)2* + 23.5 H2(g), in eV", "methods_and_checks": ["Plane-wave PAW DFT. rev-vdW-DF2 made the structures and vibrations, from starts that learned potentials proposed, and r²SCAN+rVV10, optB88-vdW and RPBE are single points on those structures. optB88-vdW is close kin to rev-vdW-DF2, so their agreement shows little, and RPBE has no dispersion, so it binds large fragments too weakly. A star marks what is adsorbed. Each fragment is alone in its cell on a clean face, where a film that grows is crowded and rough. Energies are electronic, with no zero-point energy unless they say so. Against 9 binding energies of H, O and small molecules on Ru, Rh and Ir, derived from measurements, the mean absolute error was 0.33 eV (29% of the mean size) in rev-vdW-DF2, 0.49 (43%) in r²SCAN+rVV10, 0.33 (29%) in optB88-vdW and 0.29 (25%) in RPBE. In rev-vdW-DF2, all of them were too strong. RPBE's error is mostly that of NH₃ and two alkanes, which it binds too weakly or not at all. In rev-vdW-DF2, 7 differences between them of over 0.2 eV (0.61 on average) were 25% off, and 100% had the right sign. So rev-vdW-DF2 missed our pass mark (0.2 eV and 25%, with differences under 50% off and 85% right in sign). Trends between faces are barely tested. No measured case had a halogen, a precursor or a large ligand, or was on Mo or a compound. In all 26 whole reactions that were checked against tabulated enthalpies (of metal halides, carbonyls and RuO₄), all four methods put the way from the gaseous precursor to the film too far uphill, by a mean 1.6 to 1.9 eV a molecule (47% to 57% of the mean size). Their spread doesn't show this error, and how it's shared among the steps is unknown."], "members": [{"member": "Ru(0001)", "rev-vdW-DF2": 10.51, "r²SCAN+rVV10": 11.43, "optB88-vdW": 10.05, "RPBE": 16.68}, {"member": "Ru(10-11)", "rev-vdW-DF2": 9.63, "r²SCAN+rVV10": 10.59, "optB88-vdW": 9.22, "RPBE": 15.34}, {"member": "Ru(10-15)", "rev-vdW-DF2": 9.49, "r²SCAN+rVV10": 10.41, "optB88-vdW": 9.13, "RPBE": 15.82}, {"member": "RuAl(110)", "rev-vdW-DF2": 10.76, "r²SCAN+rVV10": 11.95, "optB88-vdW": 10.33, "RPBE": 16.86}], "agreement": {"margin": 0.05, "all methods but RPBE": {"on_each_member's_sign": {"agree": 4, "disagree": 0}, "on_each_pair's_order": {"agree": 6, "disagree": 0}}, "all methods": {"on_each_member's_sign": {"agree": 4, "disagree": 0}, "on_each_pair's_order": {"agree": 5, "disagree": 1}}, "r²SCAN+rVV10 against rev-vdW-DF2": {"on_each_member's_sign": {"agree": 4, "disagree": 0}, "on_each_pair's_order": {"agree": 6, "disagree": 0}, "mean_difference": 0.997, "mean_absolute_difference_as_percent_of_the_mean_size": 9.9, "mean_absolute_difference_in_changes_between_members_as_percent_of_their_mean_size": 18.1}, "optB88-vdW against rev-vdW-DF2": {"on_each_member's_sign": {"agree": 4, "disagree": 0}, "on_each_pair's_order": {"agree": 6, "disagree": 0}, "mean_difference": -0.415, "mean_absolute_difference_as_percent_of_the_mean_size": 4.1, "mean_absolute_difference_in_changes_between_members_as_percent_of_their_mean_size": 6.8}, "RPBE against rev-vdW-DF2": {"on_each_member's_sign": {"agree": 4, "disagree": 0}, "on_each_pair's_order": {"agree": 5, "disagree": 1}, "mean_difference": 6.08, "mean_absolute_difference_as_percent_of_the_mean_size": 60.2, "mean_absolute_difference_in_changes_between_members_as_percent_of_their_mean_size": 41.2}}}]}